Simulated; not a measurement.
{"formula": "TlBr", "space_group": "Cmcm", "property": "electronic permittivity and Born charges", "method": {"name": "HSE06 perturbation theory, with the ions held, on the structure from r²SCAN+rVV10", "program": "dft", "known_error": "In our tests of HSE06 on 19 crystals without moments, the electronic permittivity was typically 2% from the measured one, and at worst 35% too low."}, "notes": ["The indices and the reflectance, at normal incidence, hold well below the gap and above the vibrations, and the polarisability is by Clausius and Mossotti's relation. A single permittivity is a mean over directions, and the single index and the reflectance follow from the mean electronic permittivity. The principal indices are listed lowest first, and the birefringence is their spread.", "Tensors have x along a and y in the plane of a and b, and a Born tensor is that of the atom at its site's listed position, with a row for each direction of the field.", "The structure's stability wasn't tested in HSE06.", "The values leave out spin–orbit coupling.", "The remaining notes are on the crystal's structure and ground state.", "A real form can lie above another if it is made at high pressure or temperature. DFT can also misrank two forms, as r²SCAN puts rutile above anatase, and hcp Co above bcc.", "Without spin–orbit coupling, the gap in r²SCAN+rVV10 of a halide of Tl or Pb is typically about 10% too narrow.", "With spin–orbit coupling a gap in r²SCAN+rVV10 is usually too narrow, so it needn't be nearer the real one than the gap without."], "values": {"electronic_permittivity": 5.24, "refractive_index": 2.29, "principal_refractive_indices": [2.212, 2.298, 2.354], "birefringence": 0.142, "reflectance_below_the_gap": 0.154, "electronic_polarisability_Å3_per_formula_unit": 9.14, "electronic_permittivity_tensor": [[4.89, 0, 0], [0, 5.28, 0], [0, 0, 5.54]], "born_charges_e": [{"site": "Tl", "mean": 2.03, "tensor": [[1.87, 0, 0], [0, 2.04, 0], [0, 0, 2.17]]}, {"site": "Br", "mean": -2.03, "tensor": [[-1.87, 0, 0], [0, -2.04, 0], [0, 0, -2.17]]}]}, "measured": ["Measured on TlBr (Pm-3m): electronic permittivity 5.34 (290 K).", "Measured on TlBr (Pm-3m): electronic permittivity 5.4 (square of refractive index).", "Measured on TlBr (cubic, Pm-3m): refractive index 2.418 (at 589 nm).", "Measured on TlBr (cubic, Pm-3m): refractive index 2.339 (at 10000 nm).", "Measured on TlBr (Pm-3m): refractive index 2.35 (at 750 nm)."], "structure": {"cell": {"a": 4.31, "b": 12.223, "c": 4.963}, "sites": [["Tl", "4c", 0, 0.1081, 0.25], ["Br", "4c", 0, 0.3628, 0.25]], "relaxed_in": "r²SCAN+rVV10", "starting_structure": "a calculated one from the Materials Project"}, "ground_state": {"method": "r²SCAN+rVV10", "program": "dft", "energy_above_hull_meV_per_atom": 9, "magnetic_order": "none"}, "notes_on_the_results": {"notes": ["Light that passes straight through the layers has indices of 2.212 and 2.354, which differ by 0.142.", "The remaining notes are on the crystal's structure and ground state.", "The crystal lies 9 meV per atom above another structure of this formula, a measured one (COD 9008825) in space group Pm-3m."]}, "run_times": {"this_property": ["HSE06 single point (4 atoms, 36 k-points): 6 s on 16 vCPUs (Intel Xeon).", "HSE06 DFPT permittivity and Born charges with their ground state (4 atoms, 36 k-points, 240-point k-mesh for the field's response in a reduced basis, 672-point k-mesh for the sum of the electric susceptibility, 18-point k-mesh for the exact exchange in that response): 9.3 min on 32 vCPUs (Intel Xeon).", "Together these used 5.0 vCPU-hours."]}}